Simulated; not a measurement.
{"formula": "CrFe3Rh4", "space_group": "P4/mmm", "property": "plasma frequency and Fermi velocity", "method": {"name": "r²SCAN", "program": "The DFT code and BoltzTraP2 26.3.1", "known_error": "In our tests on 28 metals, its plasma frequencies missed the measured ones by 13% in the median and were mostly too high, most of all in the magnets Fe and FeSn, at 1.7 and 2.6 times the measured."}, "notes": ["BoltzTraP2 interpolated the bands from 716 irreducible k-points. The sums over the Fermi surface are at 300 K, without spin–orbit coupling. The plasma frequency is Drude's, unscreened. All electrons are taken to have one mean free path λ, which isn't calculated. Correlations that make electrons heavier are left out.", "These are the figures of the magnetic order that is given, and can change much with that order.", "The remaining notes are on the crystal's structure and ground state.", "r²SCAN puts the magnetic metals Cr, Fe and Co too low in energy beside many of their compounds, so one that has been made can seem unstable, most of all where that element is among its competing phases.", "r²SCAN can give a metal moments that are too large, or that the real one lacks, and can choose the wrong order."], "caution": "The crystal's structure or ground state is in some doubt; see the notes after the results.", "values": {"plasma_frequency_eV": 2.65, "rms_fermi_velocity_1e5_m_per_s": 2.5, "resistivity_times_mean_free_path_1e-16_ohm_m2": 20.9, "spin_polarisation_of_current_percent": 43}, "structure": {"cell": {"a": 4.231, "c": 6.06}, "sites": [["Cr", "1a", 0, 0, 0], ["Fe", "1b", 0, 0, 0.5], ["Fe", "1c", 0.5, 0.5, 0], ["Fe", "1d", 0.5, 0.5, 0.5], ["Rh", "4i", 0, 0.5, 0.2568]], "relaxed_in": "r²SCAN", "starting_structure": "a calculated one from the Alexandria database"}, "ground_state": {"method": "r²SCAN", "program": "dft", "energy_above_hull_meV_per_atom": 33, "magnetic_order": "ferrimagnetic"}, "notes_on_the_results": {"notes": ["The resistivity times λ is 20.7 × 10⁻¹⁶ Ω m² in the ab plane and 21.4 along c, with a harmonic mean of 20.9.", "The mean plasma frequency is 2.24 eV for the majority spin and 1.42 eV for the minority spin, which add in squares. In these sums the two spins have 0.23 and 0.35 states per eV and atom, with root-mean-square velocities of 3.35 and 1.72 × 10⁵ m/s. With one relaxation time, the current's spin polarisation is 43%, in favour of the majority spin.", "The remaining notes are on the crystal's structure and ground state.", "The crystal's relaxation moved far from the starting structure.", "The crystal's relaxation began in space group Pmma with 16 atoms in the primitive cell, and ended within 0.03 Å of the higher symmetry of space group P4/mmm.", "In its magnetic order, a distortion shifts atoms by up to 0.06 Å, which is averaged out in the structure that is given.", "The ground state leaves out spin–orbit coupling, which is strong on Rh, and can change or remove the moments, and with them the order and any gap."]}, "run_times": {"this_property": ["r²SCAN single point with band energies, 10 runs (16 atoms, 420 k-points, spin-polarised): from 44 s (bands at 239 k-points) to 76 s (bands at 133 k-points) on 16 vCPUs, summing to 10 min.", "BoltzTraP2, band interpolation and Boltzmann transport, 3 runs (16 atoms, 23 bands): from 9 s (102 irreducible k-points) to 12 s (716 irreducible k-points) on 4 vCPUs (AMD EPYC), summing to 31 s.", "Together these used 2.7 vCPU-hours."]}}